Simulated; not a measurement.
{"formula": "Zr5O2N", "space_group": "C2/c", "property": "Bader charges", "method": {"name": "r²SCAN, with Bader's analysis of the density", "program": "our DFT code", "known_error": "In our tests on over 100 crystals, our DFT code's and VASP's mean charges of an element differed by 0.01 e in the median, and by about 0.3 e at most, in perchlorates, where our DFT code's match a calculation with all the electrons."}, "notes": ["Sites are numbered by element in the order of the structure's list, and are given only where an element's atoms differ by 0.05 e or more.", "A Bader charge is not an oxidation state: in a salt it's usually smaller, and in an alloy it also counts how the atoms share the space.", "Our own script averages the atoms' charges, and gives any maximum of the density on a bond between two like atoms of a non-metal or metalloid to those atoms.", "Electrons between the atoms, as in an electride, count as an atom's unless the density has a maximum there."], "structure": {"cell": {"a": 10.95, "b": 5.625, "c": 8.357, "beta": 110.89}, "sites": [["Zr", "4e", 0, 0.1672, 0.25], ["Zr", "8f", 0.0981, 0.3249, 0.9452], ["Zr", "8f", 0.2026, 0.163, 0.6482], ["O", "8f", 0.1005, 0.4988, 0.19], ["N", "4a", 0, 0, 0]], "relaxed_in": "r²SCAN", "starting_structure": "a calculated one from the Alexandria database"}, "values": {"mean_charges_e": {"Zr": 0.98, "O": -1.48, "N": -1.93}, "charges_of_unlike_sites_e": {"Zr1": 1.13, "Zr2": 1.05, "Zr3": 0.82}, "mean_basin_volumes_Å3": {"Zr": 17.4, "O": 10.5, "N": 12.3}}, "ground_state": {"method": "r²SCAN", "program": "our DFT code", "energy_above_hull_meV_per_atom": 51, "magnetic_order": "none"}, "run_times": {"this_property": ["Our DFT code, r²SCAN single point with Bader charges (16 atoms, 400 k-points): 23 s on 16 vCPUs (AMD EPYC)."]}}